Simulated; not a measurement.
{"formula": "KBOF2", "space_group": "P2_1/c", "property": "point defect", "of": {"defect": "Ba on K's site", "site": ["K", "4e", 0.347, 0.7163, 0.8527]}, "method": {"name": "HSE06 supercell at one k-point, with the atoms held where r²SCAN left them after a search in PBEsol, and corrected for its size", "program": "VASP 6.6.1, with our DFT code for the band gap and the permittivities, and pydefect 0.10.1 for the correction"}, "notes": ["Only the nearest neighbours are listed, so longer bonds may be left out.", "The remaining notes are on the crystal's structure and ground state.", "The gap in r²SCAN is typically 20 to 30% too narrow, by our tests."], "caution": "Some of these results are doubtful; see the notes after them.", "values": {"host_band_gap_eV": 8.11, "stable_charges": [1, 0], "further_charges_may_be_stable": true, "transition_levels": [{"charges": "+1/0", "above_valence_band_eV": null, "below_conduction_band_eV": null}]}, "structure": {"cell": {"a": 9.732, "b": 6.919, "c": 15.077, "beta": 128.7}, "sites": [["K", "4e", 0.1039, 0.0928, 0.431], ["K", "4e", 0.2852, 0.5664, 0.5823], ["K", "4e", 0.347, 0.7163, 0.8527], ["B", "4e", 0.0844, 0.1476, 0.1762], ["B", "4e", 0.2859, 0.1079, 0.6913], ["B", "4e", 0.346, 0.2332, 0.8654], ["O", "4e", 0.1414, 0.2386, 0.6256], ["O", "4e", 0.1999, 0.1392, 0.2967], ["O", "4e", 0.3576, 0.0828, 0.8062], ["F", "4e", 0.051, 0.549, 0.6313], ["F", "4e", 0.0896, 0.7152, 0.3665], ["F", "4e", 0.2292, 0.5818, 0.1357], ["F", "4e", 0.3431, 0.1514, 0.9531], ["F", "4e", 0.421, 0.1662, 0.6827], ["F", "4e", 0.4902, 0.6547, 0.0692]], "relaxed_in": "r²SCAN", "starting_structure": "a measured one from the Crystallography Open Database"}, "ground_state": {"method": "r²SCAN", "program": "our DFT code", "energy_above_hull_meV_per_atom": 0, "magnetic_order": "none"}, "notes_on_the_results": {"notes": ["Charges from +1 to −1 were calculated, in a supercell of 120 atoms whose images lie 11.9 Å apart. There, at one mean-value k-point, away from Γ, VASP relaxed 14 defect structures with PBEsol, and then, with r²SCAN, the best at each charge that the defect held. A relaxation stops, often at its first step in the second functional, once it is predicted to gain under 4 meV more in the first or 8 meV in the second, and that gain is counted. One that runs out of steps may have up to 50 meV left. The size correction (after Kumagai and Oba) uses a static permittivity of 4.8 to 5.6 by axis. Of three sites it is on the one that is lowest at a charge of +1, by 0.01 and 0.19 eV in PBEsol. Its other charges were started only there, and on another site its levels may differ.", "VASP then ran HSE06 on two of the defect's structures and on the perfect cell, with the atoms held. Those are the states that were stable in r²SCAN or might become so, and the hybrid hasn't tested any other charge. The valence-band top is the perfect cell's highest level, moved by r²SCAN's step from its k-point to the true top, and the gap of 8.1 eV is HSE06's by our DFT code.", "As the Fermi level rises through the gap, the defect's charge goes from +1 to 0. (+1/0) isn't settled: at a charge of 0, the study in r²SCAN, with self-interaction taken out, traps its electron, and the hybrid binds it less than that study does, and by under 0.6 eV if at all, on a structure from that study. It isn't known whether the defect can turn negative.", "Counting from the valence-band top, the study from r²SCAN's energies, in the same gap, has (+1/0) at 6.61 eV. That study's energy at a charge of 0 isn't plain r²SCAN's, whose self-interaction tends to spread a carrier. The trapped electron's energy is taken from its orbital, as calculated in the same structure without that carrier.", "At a charge of +1, it has 7 F at 2.63 to 2.91 Å and 2 O at 2.67 to 2.72 Å, where K had 2 O at 2.65 to 2.70 Å and 7 F at 2.65 to 3.05 Å.", "With self-interaction taken out, the study in r²SCAN traps an electron 1.50 eV from the conduction-band bottom, at a charge of 0. Methods can differ by half an eV or more on such a carrier, even on one structure.", "At a charge of −1 the extra electrons spread widely from each of the search's usual starting structures that settled in PBEsol, whose conduction band lies too low. So four distorted starting structures were relaxed again at a k-point where that band lies 0.59 eV higher. None gave a settled structure with those electrons localised in the gap. A DX centre isn't ruled out.", "These further numbers aren't settled. A state at a charge of 0 isn't counted, since a carrier is bound less than in r²SCAN with its self-interaction taken out. If it is counted, then by HSE06's own states, at +1 and 0, (+1/0) lies 0.54 eV below the conduction-band bottom.", "No starting structure put a second electron into the first one's distortion, so a state with two may lie lower than any here, which would deepen its level or add one.", "HSE06 often makes so wide a gap too narrow, by a few tenths of an eV or, in the widest, by over 2 eV, so levels may lie further from one edge or both than is given, and one just inside the true gap may be missed."], "on_the_method": {"known_error": "Twenty donors' levels were 0.13 eV from measured ones on average, but the eight deeper than 0.1 eV were 0.3 off and the worst 1.2."}}, "run_times": {"this_property": ["Our DFT code, r²SCAN single point (60 atoms, 12 k-points): 32 s on 4 vCPUs (Intel Xeon Platinum 8375C).", "Our DFT code, HSE06 single point (60 atoms, 8 k-points): 3.5 min on 32 vCPUs (Intel Xeon).", "Our DFT code, r²SCAN single point with band energies (60 atoms, 45 k-points, bands at 4 k-points): 18 s on 16 vCPUs (Intel Xeon).", "Our DFT code, r²SCAN DFPT Γ-point phonons, permittivity and Born charges with their ground state (60 atoms, 12 k-points, further k-points of its own for the field's response): 9 s on one H100 GPU.", "pydefect, finite-size charge corrections, 23 runs: 2 to 6 s each on 4 vCPUs, summing to 73 s.", "Its runs, timed or not, include those on the perfect crystal, and the semilocal search for the defect's structures."]}}